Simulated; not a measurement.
{"formula": "Nb3Sn", "space_group": "Pm-3n", "property": "sound speeds, the Debye temperature, and rough estimates of the thermal conductivity", "method": {"name": "Christoffel's equation for sound, starting from the crystal as relaxed in RPBE", "program": "dft", "run_in": "RPBE", "by_quantity": ["Debye temperature, longitudinal speed of sound, transverse speed of sound: RPBE, from the elastic constants"], "in_general": "The elastic constants, from strained cells in the ground state's own method, give the speeds and the Debye temperature. Cahill's model gives the conductivity of a glass, and Slack's formula a rough one for the crystal, with no scattering calculated and the anharmonicity guessed from Poisson's ratio. In our test on 51 measured crystals, with r²SCAN's elastic constants, Slack's was typically off by a factor of 2.6, either way. The ground state's own program gives the stresses. Our own scripts fit the elastic constants to them, and apply the published formulas."}, "structure": {"cell": {"a": 5.35}, "sites": [["Nb", "6c", 0.25, 0, 0.5], ["Sn", "2a", 0, 0, 0]], "relaxed_in": "RPBE", "starting_structure": "a measured one from the Crystallography Open Database"}, "values": {"longitudinal_sound_speed_of_a_polycrystal_in_km/s": 4.72, "shear_sound_speed_of_a_polycrystal_in_km/s": 1.78, "Debye_mean_of_the_sound_speeds_in_km/s": 2.01, "highest_sound_speed_in_any_direction_in_km/s": 4.85, "lowest_sound_speed_in_any_direction_in_km/s": 1.63, "acoustic_impedance_of_a_polycrystal_in_MRayl": 40.7, "Debye_temperature_from_the_elastic_constants_in_K": 224, "least_lattice_thermal_conductivity_at_300_K_by_Cahill's_model_in_W/(m_K)": 0.6, "lattice_thermal_conductivity_at_300_K_by_Slack's_formula_in_W/(m_K)": null}, "notes_on_the_results": {"notes": ["Sound, from the elastic constants by the DFT code's RPBE: in a polycrystal 4.72 km/s lengthwise and 1.78 in shear, from a bulk modulus of 156 GPa, a shear modulus of 27.2 GPa and a density of 8.62 g/cm³. Its acoustic impedance is 40.7 MRayl.", "The three waves' speeds in km/s are 4.85, 1.63 and 1.63 along a. Over all directions they range from 1.63 to 4.85.", "Debye temperature: 224 K, from a mean speed of 2.01 km/s, which is over the single crystal's directions and weights the slowest waves most.", "Cahill's model gives 0.60 W/(m K) at 300 K for the conductivity that its lattice would have as a glass, which is roughly the least that it could have.", "In RPBE it is a metal, whose electrons carry and scatter heat, so Slack's estimate is left out."]}, "run_times": {"this_calculation": ["RPBE relaxation in a fixed cell for the elastic constants, 2 runs (8 atoms, 13×13×13 k-mesh, 6 steps): 32 to 33 s each on 16 vCPUs (AMD EPYC)."]}}